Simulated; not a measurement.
{"formula": "LaFe3(BO3)4", "space_group": "R32", "property": "lattice thermal conductivity", "of": {"temperature_K": 300}, "method": {"name": "the phonons' Boltzmann equation with three-phonon, four-phonon and isotope scattering but none by spins, and wave-like tunnelling between branches, on forces from r²SCAN+U", "program": "The DFT code, phono3py 4.13 and FourPhonon 1.3, with our own scripts for the force constants", "known_error": "In our test of r²SCAN near 300 K on 44 crystals that are bonded in three dimensions, it lay typically 13% above single crystals' measured values and 50% above polycrystals', and one in ten was off by a factor of 2. None of those was a metal or a magnet, or held hydrogen."}, "notes": ["The conductivity is a mean over directions, for the perfect lattice as it is at 0 K, whether or not that survives to this temperature.", "The force constants were fitted to the forces in 36 randomly displaced supercells, with Born charges found by perturbation theory with PBEsol+U, on the crystal as relaxed in that, with a U of 3.5 eV on Fe.", "The forces are those of the antiferromagnetic state that was calculated, at 0 K. Heat that the spins carry is left out, and so is their scattering of phonons. That scattering would lower the lattice's part, above all where the spins are disordered. In our test at 300 K, MnF₂, MnO and MnTe, and NiO and Fe₂O₃ with a U, came out at 0.7 to 1.4 times their measured conductivities, but Cr₂O₃ at 3.4 times.", "The strongest bonds set the cubic forces' share, which says little of a loosely held atom.", "The carriers' medians are weighted by the heat that each mode carries, and that of the free path needn't be the product of the other two. These medians follow whichever modes still carry the heat, so more scattering can raise them.", "Branches are counted from the lowest at each wavevector.", "The phonons' mesh has 375 wavevectors, and a listed mode's share of the heat is that of all its equivalent wavevectors together. The modes nearest Γ also stand for the longer waves that the mesh misses, so their shares, and those of the lowest frequencies, depend on the mesh. The four-phonon rates are sampled at random, so the lifetime and share of a mode that is scattered mostly that way can be far off.", "Tunnelling between branches is in the conductivity, and is left out of the shares of the heat and of the medians.", "The grains' walls are taken to scatter every phonon.", "An element's sites are numbered in the order in which the structure lists them.", "The heat capacity and the diffusivity too are the vibrations' alone.", "Wavevectors q are in the reciprocal axes of the conventional cell.", "The remaining notes are on the crystal's structure and ground state.", "In our tests on oxides, the gap in r²SCAN with a U missed measured ones by 0.5 eV on average, and was about as often too wide as too narrow.", "r²SCAN+U can choose the wrong magnetic order, or give one to a crystal that really has none."], "values": {"conductivity_W_per_m_K": 4.2, "conductivity_by_axis_W_per_m_K": {"a": 4.1, "b": 4.1, "c": 4.3}, "isotopically_pure_conductivity_W_per_m_K": 4.2, "conductivity_in_100_nm_grains_W_per_m_K": 3.6, "frequency_below_which_heat_is_carried_in_100_nm_grains_cm-1": {"50%": 92, "90%": 227}, "percent_of_heat_by_the_lowest_three_branches_in_100_nm_grains": 48, "lattice_thermal_diffusivity_mm2_per_s": 1.6, "isochoric_heat_capacity_MJ_per_m3_K": 2.57, "heat_carriers": {"median_free_path_nm": 11, "median_speed_km_per_s": 2.8, "median_lifetime_ps": 3.8, "percent_of_heat_capacity_that_carries_half_the_heat": 2.8}, "frequency_below_which_heat_is_carried_cm-1": {"50%": 82, "90%": 214}, "percent_of_heat_by_frequency_cm-1": {"0 to 50": 23, "50 to 100": 36, "100 to 150": 20, "150 to 200": 8, "200 to 250": 7, "250 to 300": 2, "over 300": 4}, "percent_of_heat_by_branch": {"1": 20, "2": 23, "3": 10, "4": 10, "5": 8, "6": 7, "7 to 60": 22}, "modes_that_carry_the_most_heat": [{"branch": 2, "at": "q = (1/5, 0, 0)", "equivalent_wavevectors": 6, "frequency_cm-1": 32, "speed_km_per_s": 3.9, "lifetime_ps": 25, "percent_of_heat": 5.7}, {"branch": 1, "at": "q = (1/5, 0, 0)", "equivalent_wavevectors": 6, "frequency_cm-1": 25, "speed_km_per_s": 3.3, "lifetime_ps": 21, "percent_of_heat": 3.5}, {"branch": 2, "at": "q = (1/5, 0, 1/5)", "equivalent_wavevectors": 6, "frequency_cm-1": 42, "speed_km_per_s": 2.9, "lifetime_ps": 20, "percent_of_heat": 2.4}, {"branch": 4, "at": "q = (0, 1/5, 1/5)", "equivalent_wavevectors": 6, "frequency_cm-1": 74, "speed_km_per_s": 4.9, "lifetime_ps": 6.8, "percent_of_heat": 2.3}, {"branch": 2, "at": "q = (0, 0, 1/5)", "equivalent_wavevectors": 2, "frequency_cm-1": 30, "speed_km_per_s": 3.4, "lifetime_ps": 26, "percent_of_heat": 1.9}, {"branch": 2, "at": "q = (0, 1/5, 1/5)", "equivalent_wavevectors": 6, "frequency_cm-1": 47, "speed_km_per_s": 3.5, "lifetime_ps": 9.0, "percent_of_heat": 1.6}, {"branch": 1, "at": "q = (0, 0, 1/5)", "equivalent_wavevectors": 2, "frequency_cm-1": 30, "speed_km_per_s": 3.3, "lifetime_ps": 23, "percent_of_heat": 1.5}, {"branch": 5, "at": "q = (1/5, 0, 1/5)", "equivalent_wavevectors": 6, "frequency_cm-1": 91, "speed_km_per_s": 4.5, "lifetime_ps": 4.9, "percent_of_heat": 1.4}], "heat_capacity_weighted_anharmonic_linewidth_percent_of_frequency": 2.0, "cubic_forces_at_classical_thermal_displacements_percent_of_harmonic": 13, "four_phonon_percent_of_heat_carrying_phonons_scattering": 16, "tunnelling_percent_of_conductivity": 13}, "structure": {"cell": {"a": 9.643, "c": 7.686}, "sites": [["La", "3a", 0, 0, 0], ["Fe", "9d", 0.5507, 0, 0], ["B", "3b", 0, 0, 0.5], ["B", "9e", 0.4458, 0, 0.5], ["O", "9e", 0.5891, 0, 0.5], ["O", "9e", 0.8565, 0, 0.5], ["O", "18f", 0.026, 0.2163, 0.1879]], "relaxed_in": "r²SCAN+U (U = 2.5 eV on Fe)", "starting_structure": "a measured one from the Crystallography Open Database"}, "ground_state": {"method": "r²SCAN+U", "program": "dft", "energy_above_hull_meV_per_atom": 15, "magnetic_order": "antiferromagnetic"}, "notes_on_the_results": {"notes": ["The conductivity would be 21% higher without four-phonon scattering, and unchanged in the relaxation-time approximation.", "Our own correction for the longest sound waves, which phono3py's mesh samples poorly, gives 9% of the conductivity.", "Tunnelling isn't calculated again for the mean values without four-phonon scattering, with one isotope of each element and in grains, but is held at 0.53 W/(m K).", "By the fitted force constants, the lowest optical mode at Γ is 32 cm⁻¹, with 46% of its kinetic energy on La, 38% on O (18% on O3 and 17% on O1) and 13% on Fe; and the lowest mode of the waves that double the cell, at q = (1/2, 0, 1/2), is 42 cm⁻¹, with 65% of its kinetic energy on La, 22% on O (15% on O3) and 11% on Fe. Under 40 cm⁻¹ the fit can be off by tens of cm⁻¹, and can hide a weak instability.", "A separate calculation of its harmonic spectrum, by frozen waves, found no imaginary mode at its own wavevectors."]}, "run_times": {"this_property": ["Drawing of randomly displaced supercells: 3 s on 4 vCPUs (Intel Xeon).", "r²SCAN+U single point, 40 runs (spin-polarised): from 18 s (120 atoms, 2 k-points) to 3.2 min (200 atoms, 2×2×2 k-mesh) on 16 vCPUs (AMD EPYC), summing to 31 min.", "PBEsol+U single point (40 atoms, 3×3×3 k-mesh, spin-polarised): 14 s on 4 vCPUs (AMD EPYC).", "PBEsol+U single point (40 atoms, 108 k-points, spin-polarised): 19 s on 16 vCPUs (AMD EPYC).", "PBEsol+U relaxation (40 atoms, 3×3×3 k-mesh, spin-polarised, 6 steps): 24 s on 16 vCPUs (AMD EPYC).", "PBEsol+U single point with band energies, 3 runs (40 atoms, 108 k-points, spin-polarised): from 22 s (bands at 7 k-points) to 47 s (bands at 43 k-points) on 16 vCPUs (AMD EPYC), summing to 1.8 min.", "PBEsol+U DFPT permittivity and Born charges with their ground state (40 atoms, 50 k-points, 72-point k-mesh for the field's response in a reduced basis, spin-polarised): 9.3 min on 16 vCPUs (AMD EPYC).", "phono3py and FourPhonon, phonon Boltzmann transport with three-phonon scattering and randomly sampled four-phonon processes, after a fit of force constants to given forces (20 atoms, 375 three-phonon q-points): 3.7 min on 16 vCPUs (Intel Xeon).", "Together these used 12 vCPU-hours."]}}